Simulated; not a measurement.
{"formula": "NaNbO(SeO3)2", "space_group": "Cmc2_1", "property": "orbital make-up of the electronic states", "method": {"name": "r²SCAN+rVV10, with Löwdin's projections of the states", "program": "our DFT code", "known_error": "In our tests on 61 crystals, our DFT code and VASP agreed within 0.05 eV on a centre and 1 point on a share nine times in ten, but another choice of orbitals often changes a share by 10 to 60% of itself, and typically moves a centre by 0.1 eV, or by 0.3 for an early metal's d and 0.7 for a metal's p."}, "notes": ["Our DFT code projects the states on free atoms' orbitals, made orthogonal by Löwdin's method, and our own script averages over energy, so counts and shares are approximate.", "A shell's centre is the mean energy of the middle 80% of its filled states, over all its element's atoms, and its marks are the means around their 10% and 90% points. Its count includes its share of the bonds, so a formally empty shell has one too.", "What a shell has below the lowest energy that is counted, as in the 2s bands of N, O and F, is left out, so its count can be short.", "Energies are from the valence-band top, and states are counted down to −12 eV. A shell may have gaps between its marks, so its centre is a mean and needn't be a level. Weight in a distant band can pull a mark far out, and the centre too.", "The shares of the highest filled and the lowest empty state are means over any states that are degenerate with them. Those within 0.3 eV can differ, since a flatter band nearby can outweigh that state.", "The rest of the states lies in shells that aren't named, such as most elements' outer s, or in no orbital, as between the atoms. Most metals' empty p shells aren't projected on, so their neighbours' counts and shares take in part of that weight.", "These states are calculated without spin–orbit coupling, which would split Se 4p.", "The remaining notes are on the crystal's structure and ground state.", "In a wide-gap oxide of Ti, V, Nb, Ta, Mo or W, the gap in r²SCAN+rVV10 is typically 0 to 15% below the measured edge of absorption, by our tests."], "structure": {"cell": {"a": 10.868, "b": 7.574, "c": 7.326}, "sites": [["Na", "4a", 0, 0.0304, 0], ["Nb", "4a", 0, 0.4871, 0.466], ["Se", "8b", 0.2069, 0.2259, 0.7377], ["O", "4a", 0, 0.411, 0.2301], ["O", "8b", 0.1281, 0.3268, 0.9189], ["O", "8b", 0.1293, 0.3225, 0.5526], ["O", "8b", 0.1406, 0.03, 0.7416]], "relaxed_in": "r²SCAN+rVV10", "starting_structure": "a calculated one from the Materials Project"}, "values": {"filled_shells": {"Nb 4d": {"electrons_per_atom": 2.6, "centre_eV": -4.19, "lower_mark_eV": -7.1, "upper_mark_eV": -2.0}, "Se 4p": {"electrons_per_atom": 2.1, "centre_eV": -4.87, "lower_mark_eV": -7.0, "upper_mark_eV": -1.3}, "O 2p": {"electrons_per_atom": 4.9, "centre_eV": -2.78, "lower_mark_eV": -6.2, "upper_mark_eV": -0.9}}, "shares_within_0.3_eV_of_the_valence_band_top_percent": {"O 2p": 79, "Se 4p": 7, "Nb 4d": 2, "the rest": 12}, "shares_within_0.3_eV_of_the_conduction_band_bottom_percent": {"Nb 4d": 70, "O 2p": 19, "Se 4p": 5, "the rest": 6}, "shares_of_the_highest_filled_state_percent": {"O 2p": 78, "Se 4p": 7, "Nb 4d": 1, "the rest": 14}, "shares_of_the_lowest_empty_state_percent": {"Nb 4d": 73, "O 2p": 17, "Se 4p": 5, "the rest": 5}}, "ground_state": {"method": "r²SCAN+rVV10", "program": "our DFT code", "energy_above_hull_meV_per_atom": 0, "magnetic_order": "none"}, "run_times": {"this_property": ["Our DFT code, r²SCAN+rVV10 single point with density of states (22 atoms, 4×4×4 k-mesh, 648-point k-mesh for the density of states): 55 s on 16 vCPUs (AMD EPYC)."]}}